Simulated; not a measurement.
{"formula": "LaSbO4", "space_group": "P2_1/c", "property": "effective masses", "method": {"name": "r²SCAN without spin–orbit coupling or phonons, as the bare bands' conductivity masses, averaged over each edge's carriers at 300 K", "program": "Our DFT code and BoltzTraP2 26.3.1", "known_error": "In our tests against HSE06 with spin–orbit coupling, r²SCAN's mean masses were 8% off for the electrons of 12 semiconductors and 13% off for the holes of nine, which were mostly too light."}, "notes": ["A carrier's mass is the harmonic mean over directions.", "The distance to the next band is the least at one k-point, among the states within 0.1 eV of the edge.", "The remaining notes are on the crystal's structure and ground state.", "The gap in r²SCAN is typically 20 to 30% too narrow, by our tests."], "caution": "The crystal's structure or ground state is in some doubt; see the notes after the results.", "structure": {"cell": {"a": 5.421, "b": 5.095, "c": 13.672, "beta": 109.52}, "sites": [["La", "4e", 0.1553, 0.1994, 0.1638], ["Sb", "4e", 0.4189, 0.2485, 0.4306], ["O", "4e", 0.0877, 0.1244, 0.333], ["O", "4e", 0.2563, 0.5638, 0.4722], ["O", "4e", 0.3632, 0.0714, 0.5552], ["O", "4e", 0.4948, 0.1045, 0.8136]], "relaxed_in": "r²SCAN", "starting_structure": "a calculated one from the Materials Project"}, "values": {"electron_mass_mₑ": 0.56, "electron_masses_by_direction_mₑ": {"at 6° from c": 0.52, "along b": 0.54, "at 6° from the normal to the bc plane": 0.65}, "electron_density_of_states_mass_mₑ": 0.55, "effective_density_of_conduction_states_at_300_K_per_cm3": 1e+19, "conduction_bottom_at": "Γ", "distance_to_the_next_conduction_band_eV": 0.64, "hole_mass_mₑ": 2.5, "hole_masses_by_direction_mₑ": {"at 19° from the normal to the bc plane": 2.0, "along b": 2.4, "at 19° from c": 3.7}, "hole_density_of_states_mass_mₑ": 2.5, "effective_density_of_valence_states_at_300_K_per_cm3": 9.7e+19, "valence_top_at": "Γ", "distance_to_the_next_valence_band_eV": 0.0}, "ground_state": {"method": "r²SCAN", "program": "our DFT code", "energy_above_hull_meV_per_atom": 0, "magnetic_order": "none"}, "notes_on_the_results": {"notes": ["The remaining notes are on the crystal's structure and ground state.", "Only estimates put some other structures of this formula higher, so one may still be lower. They rest partly on a stored DFT result in ABINIT's r²SCAN, shifted by a fit to the scale of our DFT code's r²SCAN, and partly on a structure that a learned potential relaxed, and DFT didn't."]}, "run_times": {"this_property": ["Our DFT code, r²SCAN single point with band energies, 5 runs (24 atoms, 32 k-points): from 7 s (bands at 46 k-points) to 33 s (bands at 320 k-points) on 16 vCPUs, summing to 1.9 min.", "Our DFT code, r²SCAN single point with band energies (24 atoms, 32 k-points, bands at 12 k-points): 17 s on 4 vCPUs (AMD EPYC).", "BoltzTraP2, band interpolation and Boltzmann transport (24 atoms, 10 bands, 572 irreducible k-points): 17 s on 4 vCPUs (AMD EPYC).", "Together these used 33 vCPU-minutes."]}}